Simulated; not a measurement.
{"formula": "Sc4MgGa3", "space_group": "R-3m", "property": "relaxed structure and formation energy", "method": {"name": "r²SCAN", "program": "dft", "known_error": "On alloys and other crystals with few anions or none in our tests, it missed measured formation enthalpies by 0.05 eV per atom and volumes by 1.5% on average. Its competing phases and elements may have used any of our builds. Put on one zero, their energies agreed within 0.13 meV per atom in nine of ten, but about one magnetic run in fifty ended in another state."}, "notes": ["A learned potential took the relaxation's first steps, and DFT finished it. No distortion of lower symmetry was looked for, except any that an order of spins or orbitals brings, so the crystal may be unstable against one.", "The hull is built from a list of measured and predicted phases of these elements, in the same method. Most of those were relaxed by a learned potential and then loosely by DFT, which in a few left the potential's cell as it was.", "In our tests the cohesive energies of 22 transition metals missed by 0.4 eV per atom on average, and a compound carries its elements' errors in proportion.", "The states at the Fermi level are averaged over about 0.1 eV.", "A label such as Sc1 counts that element's sites, in the structure's order.", "The formation energy is relative to hcp Sc (ferromagnetic in r²SCAN, unlike the real metal; the moments lower that metal by about 40 meV per Sc atom), hcp Mg and α-Ga.", "Our list of phases has no other structure of this formula, so none was compared."], "structure": {"cell": {"a": 4.781, "c": 23.568}, "sites": [["Sc", "6c", 0, 0, 0.1301], ["Sc", "6c", 0, 0, 0.382], ["Mg", "3a", 0, 0, 0], ["Ga", "3b", 0, 0, 0.5], ["Ga", "6c", 0, 0, 0.2594]], "relaxed_in": "r²SCAN", "before_relaxation": {"source": "a calculated one from the Alexandria database", "space_group": "R-3m", "cell": {"a": 4.798, "c": 23.614}, "sites": [["Sc", "6c", 0, 0, 0.1295], ["Sc", "6c", 0, 0, 0.3812], ["Mg", "3a", 0, 0, 0], ["Ga", "3b", 0, 0, 0.5], ["Ga", "6c", 0, 0, 0.2585]]}}, "values": {"formation_energy_eV_per_atom": -0.535, "energy_above_hull_meV_per_atom": 48, "cohesive_energy_eV_per_atom": 3.83, "band_gap_eV": 0.0, "states_at_fermi_level_per_eV_per_atom": 0.51, "unenhanced_sommerfeld_coefficient_mJ_per_K2_per_mol_of_atoms": 1.21, "density_g_per_cm3": 4.41, "volume_Å3_per_atom": 19.44, "magnetic_order": "none", "dimensions_of_bonding": 3, "is_polar": false, "nearest_neighbours_Å": {"Sc–Ga": 2.78, "Sc–Mg": 2.99}, "neighbours": {"Sc1": "7 Ga (3 at 2.89, 1 at 3.05 and 3 at 3.06 Å), 1 Mg at 3.07 Å and 6 Sc (3 at 3.25 and 3 at 3.36 Å)", "Sc2": "5 Ga (1 at 2.78, 3 at 2.82 and 1 at 2.89 Å), 3 Mg at 2.99 Å and 6 Sc (3 at 3.36 and 3 at 3.59 Å)", "Mg": "8 Sc (6 at 2.99 and 2 at 3.07 Å) and 6 Ga at 3.26 Å", "Ga1": "8 Sc (2 at 2.78 and 6 at 2.89 Å) [cube]", "Ga2": "8 Sc at 2.82 to 3.06 Å and 3 Mg at 3.26 Å"}, "shortest_distances_of_other_pairs_Å": {"Ga–Ga": 3.52}, "lowest_mixture_of_other_formulas": [{"formula": "Sc3Ga2", "space_group": "I4/mcm", "share_of_atoms": 0.625, "formation_energy_eV_per_atom": -0.643, "structure_is_from": "the Materials Project"}, {"formula": "ScMgGa", "space_group": "P6_3/mmc", "share_of_atoms": 0.375, "formation_energy_eV_per_atom": -0.482, "structure_is_from": "OQMD"}], "energy_above_that_mixture_meV_per_atom": 48}, "notes_on_the_results": {"notes": ["No lower state came from starting with parallel or opposed spins."]}, "run_times": {"relaxation_and_ground_state": ["The learned potential PET-MAD, first guess at the structure, which DFT may not use (8 atoms): 14 s on 4 vCPUs (AMD EPYC).", "r²SCAN single point, 10 runs: from 7 s (8 atoms, 242 k-points, light settings) to 18 s (8 atoms, 242 k-points, spin-polarised, light settings) on 4 vCPUs, summing to 2.2 min.", "r²SCAN single point, 2 runs (16 atoms, 128 k-points, spin-polarised, light settings): 15 to 16 s each on 16 vCPUs (AMD EPYC).", "r²SCAN relaxation (8 atoms, 256 k-points, 6 steps): 15 s on 4 vCPUs (AMD EPYC).", "r²SCAN single point with band energies (8 atoms, 256 k-points, bands at 154 k-points): 13 s on 4 vCPUs (AMD EPYC).", "Together these used 20 vCPU-minutes."]}}